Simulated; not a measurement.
{"formula": "Tm5Pt3", "space_group": "P6_3/mcm", "property": "optical response and colour of a metal", "method": {"name": "r²SCAN", "program": "our DFT code", "known_error": "In our tests on 21 metals, its reflectance near 633 nm missed the measured one by 4 percentage points in the median, but by 19 to 28 in copper, TiN and AuAl₂, and in an earlier test by 38 in VN."}, "notes": ["The spectrum is that of independent particles, without local fields or spin–orbit coupling. The free electrons' damping isn't calculated, but taken as 0.1 eV. The transitions between bands are smeared by 0.1 eV, and their lifetimes, which would smooth peaks and dips, are left out.", "A reflectance is a flat surface's at normal incidence, and the colour is that of its mirror reflection in daylight. They and ε are means over polarisations. The film is free-standing and has that mean ε, and the sunlight is AM1.5G. The sphere is far smaller than the wavelength, and a value for a range is a mean over photon energy. The dip is the lowest clear local minimum from 390 to 750 nm, and its place is only rough.", "The 4f electrons of Tm are held in the core, so every transition from or to them is missing.", "The lowest plasmon is taken as the first energy at which ε₁ rises through zero with an ε₂ under 2, or under 5 if that zero is sharp. The strongest peak of energy loss can lie far higher. Over 8 eV ε₁ often grazes zero, so the plasmon can be many eV wide, and another zero could have counted. Its energy hasn't been tested against measurement.", "The remaining notes are on the crystal's structure and ground state.", "A real form can lie above another if it is made at high pressure or temperature. DFT can also misrank two forms, as r²SCAN puts rutile above anatase, and hcp Co above bcc.", "Tm is calculated as trivalent, with its 4f electrons held in the core, so their moment and levels are left out. Its PAW file is pslibrary's, regenerated with an added f projector that was set by agreement with VASP.", "The ground state's values with spin–orbit coupling are our DFT code's without it, plus the changes that VASP finds in r²SCAN, since our DFT code can't add it with our PAW files that hold 4f electrons in the core."], "values": {"unscreened_plasma_energy_of_free_electrons_eV": 2.74, "least_unscreened_plasma_energy_over_polarisations_eV": 2.26, "polarisation_of_plasmon_and_onset": "along c", "lowest_plasmon_eV": 13.38, "interband_onset_eV": null, "reflectance_percent": {"450 nm": 55, "550 nm": 57, "633 nm": 58, "650 nm": 59}, "permittivity_at_633_nm": {"ε1": -4.2, "ε2": 19}, "dip_in_reflectance": {"wavelength_nm": 480, "reflectance_percent": 51}, "interband_ε2": {"0.5 eV": 66, "0.75 eV": 56, "1 eV": 43, "1.25 eV": 34, "1.5 eV": 25, "2 eV": 19, "3 eV": 8.7, "5 eV": 8.0}, "plasmonic_quality_−ε1/ε2_at_633_nm": 0.22, "colour_CIELAB": {"L*": 80, "a*": 1, "b*": 3, "C*": 3}, "sunlight_absorbed_by_an_opaque_piece_percent": 41, "daylight_through_a_10_nm_film_percent": 26, "width_of_hyperbolic_range_eV": 0.0, "absorption_of_a_small_sphere_in_water_um2_per_um3": {"400 to 700 nm": 21, "700 to 1350 nm": 4.8}, "mean_interband_ε2_from_800_to_2500_nm": 44}, "structure": {"cell": {"a": 8.3, "c": 6.011}, "sites": [["Tm", "4d", "1/3", "2/3", 0], ["Tm", "6g", 0.2465, 0, 0.25], ["Pt", "6g", 0.6049, 0, 0.25]], "relaxed_in": "r²SCAN", "starting_structure": "a calculated one from the Materials Project"}, "ground_state": {"method": "r²SCAN", "program": "our DFT code", "energy_above_hull_meV_per_atom": 32, "magnetic_order_without_4f_moments": "none"}, "notes_on_the_results": {"notes": ["The free electrons' plasma energy is 2.74 eV (2.3 across c and 3.5 along c). The plasmon is given for light polarised along c, where the crystal conducts best. That polarisation's ε₁ first rises through zero at 1.15 eV, but with an ε₂ of 25 that is too damped to count as a plasmon. The lowest zero that is sharp, or has little loss, is the plasmon at 13.38 eV. By axis, the lowest plasmons are: 7.51 eV (a zero at 0.27 eV is too damped) across c and none under 8 eV (a zero at 1.15 eV is too damped) along c.", "Up to 8 eV, the mean ε₂ of the transitions between bands has a local peak of 10 at 4.0 eV. For light polarised along c, the ε₂ of the transitions between bands is already over 1 at 0.3 eV, the lowest energy that is looked at, so no onset is given. A clear window, in which it stays under 1 just above the plasmon, is looked for only where the plasmon lies under 5 eV.", "At 633 nm, depending on the polarisation, it reflects 59% across c and 57% along c, a contrast of 2 points.", "Between 0.5 and 5 eV, a small sphere of it in water absorbs with its most prominent peak at 3.24 eV, where its cross-section for each volume is 40 μm² per μm³ and ε is 0.04 + 6.4i for the polarisation that absorbs most. By 5 eV that cross-section has risen further, to 61. The sphere's plasmon needs ε₁ near −3.5 and a small ε₂.", "From 3.24 eV to 4.37 eV, ε₁ is negative for one polarisation and positive for another, and that is the widest of several such stretches. But to count as hyperbolic it has to be larger in size than ε₂ in both, and no such range is 0.05 eV wide. Within that stretch it comes nearest at 3.40 eV, where ε is 1.8 + 6.2i across c and −2.4 + 8.3i along c.", "The remaining notes are on the crystal's structure and ground state.", "The crystal lies 32 meV per atom above another structure of this formula, one from Alexandria in space group P4/ncc."]}, "run_times": {"this_property": ["Our DFT code, r²SCAN single point with independent-particle optics (16 atoms, 189 k-points, 292 bands, k·p interpolation between the k-points): 3.1 min on 4 vCPUs (AMD EPYC)."]}}